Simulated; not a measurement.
{"formula": "CoPt2Zn", "space_group": "Pmmm", "property": "relaxed structure and formation energy", "method": {"name": "r²SCAN", "program": "our DFT code", "known_error": "On magnetic metals in our tests, it missed measured formation enthalpies by 0.08 eV per atom and volumes by 2% on average. Its competing phases and elements may have used any of our builds. Put on one zero, their energies agreed within 0.13 meV per atom in nine of ten, but about one magnetic run in fifty ended in another state."}, "notes": ["A learned potential took the relaxation's first steps, and DFT finished it. No distortion of lower symmetry was looked for, except any that an order of spins or orbitals brings, so the crystal may be unstable against one.", "The values with spin–orbit coupling rest on a further run, with no atom moved and the spins started along c. All the others leave it out. In our tests on six compounds, our DFT code and VASP differed by 0.01 eV per atom on average in the coupling's effect on the formation energy.", "The hull is built from a list of measured and predicted phases of these elements, in the same method. Most of those were relaxed by a learned potential and then loosely by DFT, which in a few left the potential's cell as it was.", "In our tests the cohesive energies of 22 transition metals missed by 0.4 eV per atom on average, and a compound carries its elements' errors in proportion.", "The states at the Fermi level are averaged over about 0.1 eV.", "The formation energy is relative to ferromagnetic fcc Co (lower in r²SCAN than its usual form), fcc Pt and hcp Zn.", "Our list of phases has no other structure of this formula, so none was compared.", "r²SCAN puts the magnetic metals Cr, Fe and Co too low in energy beside many of their compounds, so one that has been made can seem unstable, most of all where that element is among its competing phases. In our tests, the formation energies of CoSb, Co₂P, Zr₂Co, HfCo₂, FeGe, FeSi and Cr₃Si lay about 0.1 to 0.2 eV per atom above measured ones, but those of Pt's alloys with Cr or Fe (CrPt₃, FePt, FePt₃ and Fe₃Pt) lay about as far below.", "r²SCAN can give a metal moments that are too large, or that the real one lacks, and can choose the wrong order."], "values": {"formation_energy_eV_per_atom": -0.364, "energy_above_hull_meV_per_atom": 21, "cohesive_energy_eV_per_atom": 4.75, "band_gap_eV": 0.0, "states_at_fermi_level_per_eV_per_atom": 0.36, "unenhanced_sommerfeld_coefficient_mJ_per_K2_per_mol_of_atoms": 0.85, "density_g_per_cm3": 15.4, "volume_Å3_per_atom": 13.87, "magnetic_order": "ferromagnetic", "kind_of_order_is_decided_in_this_method": true, "net_moment_μB_per_formula_unit": 2.5, "formation_energy_with_spin_orbit_eV_per_atom": -0.34, "band_gap_with_spin_orbit_eV": 0.0, "states_at_fermi_level_with_spin_orbit_per_eV_per_atom": 0.37, "dimensions_of_bonding": 3, "is_polar": false, "nearest_neighbours_Å": {"Co–Pt": 2.65, "Pt–Zn": 2.67}, "neighbours": {"Co": "8 Pt at 2.65 Å, 2 Co at 2.78 Å and 2 Zn at 2.79 Å [cuboctahedron]", "Pt": "4 Co at 2.65 Å, 4 Zn at 2.67 Å and 4 Pt (1 at 2.76, 2 at 2.78 and 1 at 2.82 Å) [cuboctahedron]", "Zn": "8 Pt at 2.67 Å, 2 Zn at 2.78 Å and 2 Co at 2.79 Å [cuboctahedron]"}, "lowest_mixture_of_other_formulas": [{"formula": "PtZn", "space_group": "P4/mmm", "share_of_atoms": 0.5, "formation_energy_eV_per_atom": -0.632, "structure_is_from": "the Materials Project"}, {"formula": "CoPt2", "space_group": "I4/mmm", "share_of_atoms": 0.3, "formation_energy_eV_per_atom": -0.152, "structure_is_from": "Alexandria"}, {"formula": "Co3Pt", "space_group": "P6_3/mmc", "share_of_atoms": 0.2, "formation_energy_eV_per_atom": -0.117, "structure_is_from": "the Materials Project"}], "energy_above_that_mixture_meV_per_atom": 21}, "structure": {"cell": {"a": 2.781, "b": 3.573, "c": 5.583}, "sites": [["Co", "1a", 0, 0, 0], ["Pt", "2t", 0.5, 0.5, 0.2473], ["Zn", "1c", 0, 0, 0.5]], "relaxed_in": "r²SCAN", "before_relaxation": {"source": "a calculated one from the Alexandria database", "space_group": "Pmmm", "cell": {"a": 2.786, "b": 3.652, "c": 5.551}, "sites": [["Co", "1a", 0, 0, 0], ["Pt", "2t", 0.5, 0.5, 0.2445], ["Zn", "1c", 0, 0, 0.5]]}}, "run_times": {"relaxation_and_ground_state": ["The learned potential PET-OMat, first guess at the structure, which DFT may not use (4 atoms): 10 s on 4 vCPUs (AMD EPYC).", "Our DFT code, r²SCAN single point, 13 runs: from 7 s (4 atoms, 144 k-points, spin-polarised) to 35 s (8 atoms, 384 k-points, spin-polarised, light settings) on 4 vCPUs (Intel Xeon), summing to 4.5 min.", "Our DFT code, r²SCAN single point, 4 runs (spin-polarised): from 12 s (8 atoms, 780 k-points) to 87 s (16 atoms, 952 k-points) on 16 vCPUs (Intel Xeon), summing to 2.4 min.", "Our DFT code, r²SCAN relaxation, 4 runs (spin-polarised): from 13 s (4 atoms, 700 k-points, 6 steps) to 88 s (16 atoms, 952 k-points, 5 steps) on 16 vCPUs (Intel Xeon), summing to 2.8 min.", "Our DFT code, r²SCAN single point with band energies (4 atoms, 3,808 k-points, bands at 597 k-points, spin-polarised): 55 s on 16 vCPUs (Intel Xeon).", "Our DFT code, r²SCAN single point with density of states (4 atoms, 2,592 k-points, spin-polarised): 22 s on 16 vCPUs (Intel Xeon).", "Our DFT code, r²SCAN+SOC single point with density of states (4 atoms, 2,592 k-points): 40 s on 16 vCPUs (Intel Xeon).", "Together these used 2.2 vCPU-hours."]}}